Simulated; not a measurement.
{"formula": "Mo5CrSi2", "space_group": "P-4m2", "property": "Bader charges", "method": {"name": "r²SCAN, with Bader's analysis of the density", "program": "our DFT code", "known_error": "In our tests on over 100 crystals, our DFT code's and VASP's mean charges of an element differed by 0.01 e in the median, and by about 0.3 e at most, in perchlorates, where our DFT code's match a calculation with all the electrons."}, "notes": ["Sites are numbered by element in the order of the structure's list, and are given only where an element's atoms differ by 0.05 e or more.", "A Bader charge is not an oxidation state: in a salt it's usually smaller, and in an alloy it also counts how the atoms share the space.", "Our own script averages the atoms' charges, and gives any maximum of the density on a bond between two like atoms of a non-metal or metalloid to those atoms.", "Electrons between the atoms, as in an electride, count as an atom's unless the density has a maximum there.", "The remaining notes are on the crystal's structure and ground state.", "r²SCAN puts the magnetic metals Cr, Fe and Co too low in energy beside many of their compounds, so one that has been made can seem unstable, most of all where that element is among its competing phases.", "r²SCAN can give a metal moments that are too large, or that the real one lacks, and can choose the wrong order."], "structure": {"cell": {"a": 4.866, "c": 4.782}, "sites": [["Mo", "1a", 0, 0, 0], ["Mo", "4k", 0.2485, 0.5, 0.2494], ["Cr", "1d", 0, 0, 0.5], ["Si", "2g", 0, 0.5, 0.7435]], "relaxed_in": "r²SCAN", "starting_structure": "a calculated one from the Open Quantum Materials Database"}, "values": {"mean_charges_e": {"Mo": 0.16, "Cr": 0.5, "Si": -0.65}, "charges_of_unlike_sites_e": {"Mo1": 0.1, "Mo2": 0.18}, "mean_basin_volumes_Å3": {"Mo": 14.6, "Cr": 10.9, "Si": 14.6}}, "ground_state": {"method": "r²SCAN", "program": "our DFT code", "energy_above_hull_meV_per_atom": 41, "magnetic_order": "ferromagnetic"}, "run_times": {"this_property": ["Our DFT code, r²SCAN single point with Bader charges (8 atoms, 768 k-points, spin-polarised): 2.3 min on 4 vCPUs (AMD EPYC)."]}}